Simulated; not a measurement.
{"formula": "Ba3ZrRuO7", "space_group": "I4mm", "property": "magnetic ground state among collinear orders", "method": {"name": "r²SCAN", "program": "dft", "known_error": "On oxides and halides that come out as metals without a U in our tests, it told rightly whether a magnet has a net moment or is an antiferromagnet in 25 of 44, and gave moments to 32 of 38 that have no magnetic order. Its competing phases and elements may have used any of our builds. Put on one zero, their energies agreed within 0.13 meV per atom in nine of ten, but about one magnetic run in fifty ended in another state."}, "notes": ["The moments are spins alone, and a site's is that within a sphere whose radius is about 0.4 of its atom's shortest bond. That holds only a third to three quarters of a 4d or 5d ion's spin.", "A label such as O1 counts that element's sites, in the structure's order.", "Without a U, r²SCAN can turn an insulating oxide or halide with moments into a metal.", "r²SCAN can give a metal moments that are too large, or that the real one lacks, and can choose the wrong order."], "caution": "Some of these results are doubtful; see the notes after them.", "structure": {"cell": {"a": 4.124, "c": 21.536}, "sites": [["Ba", "2a", 0, 0, 0], ["Ba", "2a", 0, 0, 0.1763], ["Ba", "2a", 0, 0, 0.369], ["Zr", "2a", 0, 0, 0.7773], ["Ru", "2a", 0, 0, 0.5845], ["O", "2a", 0, 0, 0.4925], ["O", "2a", 0, 0, 0.6775], ["O", "2a", 0, 0, 0.8748], ["O", "4b", 0, 0.5, 0.0853], ["O", "4b", 0, 0.5, 0.2765]], "relaxed_in": "r²SCAN", "starting_structure": "a calculated one, made by putting other elements into a structure from the Materials Project or the Crystallography Open Database and relaxing it with the learned potential PET-OMat"}, "values": {"magnetic_order": "antiferromagnetic", "kind_of_order_is_decided_in_this_method": false, "net_moment_μB_per_formula_unit": 0.0, "site_moments_μB": {"Ru": [1.11, -1.11], "O1": [0.11, -0.11], "O2": [0.09, -0.09], "O4": [0.15, -0.15, 0.0]}, "list_of_orders": [{"order": "parallel spins", "energy_meV_per_magnetic_atom": 0}, {"order": "spins opposed in none of the Ru–Ru pairs at 4.12 Å, none at 5.83 Å and all at 11.17 Å", "energy_meV_per_magnetic_atom": 0.1}, {"order": "the ground state's order (spins opposed in half of the Ru–Ru pairs at 4.12 Å, all at 5.83 Å and half at 11.17 Å)", "energy_meV_per_magnetic_atom": 3.8}, {"order": "spins opposed in half of the Ru–Ru pairs at 4.12 Å, half at 5.83 Å and 1/4 at 11.17 Å", "energy_meV_per_magnetic_atom": 40}, {"order": "spins opposed in all of the Ru–Ru pairs at 4.12 Å, none at 5.83 Å and half at 11.17 Å", "energy_meV_per_magnetic_atom": 91}]}, "ground_state": {"method": "r²SCAN", "program": "dft", "energy_above_hull_meV_per_atom": 22}, "notes_on_the_results": {"notes": ["By their coarse meshes of k-points, the list's energies can be several meV off.", "The magnetic order is undecided, since the lowest states are too close to rank with confidence. One of them has a net moment of 2.2 μB per formula unit, and the values are for another. Spins are opposed in half of the Ru–Ru pairs at 4.12 Å and in all at 5.83 Å. The spins form alternating (101) layers, 4.1 Å apart. The pairs that O bridges at over 140° are Ru–O–Ru at 4.12 Å (179°), half opposed.", "This is the lowest state found from ten collinear starts. The list's distances and energies, per Ru, are from rougher runs with fewer k-points, on the structure relaxed from parallel spins. With the two compared states relaxed and with the full k-points, this state lies 0.6 meV per Ru below parallel spins. The list leaves out the state without moments, which lies at +323.", "In its magnetic order, a distortion shifts atoms by up to 0.01 Å, which is averaged out in the structure that is given.", "The ground state leaves out spin–orbit coupling, which is strong on Ru, and can change or remove the moments, and with them the order and any gap."]}}